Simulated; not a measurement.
{"step": "CH3OH* → CH3* + OH*", "covered_by": "(Cp)*, 3 in the cell, or 1.9 a nm²", "abbreviations": {"Cp": "cyclopentadienyl, C5H5"}, "face": "Rh(111)", "about": "Part of a network of reactions for the thermal atomic layer deposition of Rh on itself. The slab was cut from the crystal at rev-vdW-DF2's lattice (a = 3.811 Å), and is 6.6 Å thick, with its lowest 50% of atoms held. In rev-vdW-DF2's tests of this slab with Cl, CO and an adatom, a finer k-mesh than the energies' moved an energy of adsorption by up to 0.01 eV (0.6%), a wider cell (where the site was the same) by 0.04 eV (2.1%), and more held layers by 0.06 eV (3.0%), where the percentages are of those energies' mean size. The clean slab has no moment in rev-vdW-DF2, but r²SCAN+rVV10 has a magnetic state that is 3 meV an atom lower, which isn't used.", "method": "Plane-wave PAW DFT in our DFT code. rev-vdW-DF2 made the structures and vibrations, from starts that learned potentials proposed, and r²SCAN+rVV10, optB88-vdW and RPBE are single points on those structures. optB88-vdW is close kin to rev-vdW-DF2, so their agreement shows little. RPBE has no dispersion, so it binds large fragments too weakly, to the slab and to each other. A star marks what is adsorbed. Energies are electronic, with no zero-point energy unless they say so. PET-MAD ran with D3 dispersion. The slab is Rh100, with its lowest 50 atoms held, in a cell of 1.57 nm² by 25 Å, with a dipole correction. Its k-mesh is 2×2 shifted for structures and 3×3 for energies, which are extrapolated from a Gaussian smearing of 0.2 eV. Each energy had a search for lower electronic states. rev-vdW-DF2's also tested for a magnet, and the other methods have spin only where it found one. In a bond or a structure the slab's atoms are marked (s) and the layer's (l), and z is from the slab's highest atom under the layer alone. Atoms count as bonded within 1.22 times the sum of their covalent radii plus 0.1 Å, and hollows of different stacking aren't told apart. Wavenumbers are with the slab held still, so by the reduced mass the stretch of a bond to one of its atoms is too low, by up to about half where that atom is much the lighter. The layer is held still too, so the stretch of a heavy atom's bond to one of its light atoms can be several times too low. The layer's copies are spectators, and whatever the equation names is added to them. Every structure has that same count, which stay whole on the slab but are arranged anew, and its energy is taken against the layer alone, as its own search arranged it, which needn't be the lowest way. What is added can squeeze the spectators into the rest of a small cell, which can cost more than on a wide face at this coverage. Only a metal atom that is added, bare or in a complex, may bond to spectators, and not if one of its ligands is their like. Any other bond to one counts as another species, and so as another step. Whether such a layer would form, or last at a process's temperature, isn't tested here. Each reactant and product is at its lowest found, in a cell of its own with the whole layer.", "the_layer_alone_in_rev-vdW-DF2": {"copies_by_their_bonds": {"C to 1 Rh (×5)": 3}}, "search": "The learned potential PET-MAD began 36 scans and 80 guesses with the bonds half made, tried tops in 144 further arrangements of the spectators, and refined the lowest. DFT tried 3 of its lowest paths, and a lower one may exist. Moves between sites, of the spectators too, are taken to be faster than the step.", "known_errors": ["Against 15 barriers of small molecules on Ru, Rh, Ir and NiAl, derived from measurements (three are those of functionals that match molecular beams, one of them RPBE), the mean absolute error was 0.41 eV (46% of the mean size) in rev-vdW-DF2, 0.50 (55%) in r²SCAN+rVV10, 0.35 (39%) in optB88-vdW and 0.16 (18%) in RPBE. On average rev-vdW-DF2 put the 7 from the gas 0.56 eV (77%) too low, the 5 splittings on the surface 0.29 eV (31%) too low and the 3 recombinations 0.28 eV (22%) too high. In rev-vdW-DF2, 29 differences between them of over 0.2 eV (0.87 on average) were 58% off, and 86% had the right sign. So rev-vdW-DF2 missed our pass mark (0.2 eV and 25%, with differences under 50% off and 85% right in sign). RPBE met it. Trends between faces are barely tested. No measured case had a halogen, a precursor or a large ligand, or was on Mo or a silicide.", "That check is of clean faces. Among spectators only two values were checked, water's binding among O on Ru and CO's barrier to burning among O on Rh (with 0.44 of a layer, against the measured 0.5), and the mean absolute error was 0.18 eV (20% of the mean size) in rev-vdW-DF2, 0.33 (37%) in r²SCAN+rVV10, 0.18 (21%) in optB88-vdW and 0.27 (30%) in RPBE. These are too few for a pass.", "A lower arrangement may exist. A fragment that is no step's reactant has seldom had such a start.", "Of 161 random states and tops on covered faces, a search twice as long from another seed found one lower by over 0.1 eV for 29 (18%), by 1.12 eV at most, and only a higher one for 25. It found one for 1 of the 2 that had none.", "In 14 random cases with no spin in the narrower cells, VASP's r²SCAN+rVV10 gave the saddles' heights over their two ends within 0.008 eV of this program's on average (1.0% of their mean size), and 0.04 eV at worst."], "outcome": "The top is a saddle that was converged on DFT's forces, with a negative curvature along its mode. DFT relaxations from its two sides gave the structures before and after it. Those could stop at 0.05 eV/Å, so either may be a shelf and no true minimum.", "top_above_the_reactants_eV": {"covered": {"rev-vdW-DF2": 1.98, "r²SCAN+rVV10": 2.01, "optB88-vdW": 1.99, "RPBE": 2.32, "range": "0.34 eV, 16% of their mean size (0.03 eV without RPBE)"}, "clean": {"rev-vdW-DF2": 1.83, "r²SCAN+rVV10": 1.92, "optB88-vdW": 1.83, "RPBE": 1.99}}, "top_above_the_free_molecule_eV": {"covered": {"rev-vdW-DF2": 1.44, "r²SCAN+rVV10": 1.39, "optB88-vdW": 1.37, "RPBE": 2.32, "range": "0.95 eV, 58% of their mean size (0.07 eV without RPBE)", "signs": "agree"}, "clean": {"rev-vdW-DF2": 1.17, "r²SCAN+rVV10": 1.1, "optB88-vdW": 1.13, "RPBE": 1.96}}, "top_above_the_products_eV": {"covered": {"rev-vdW-DF2": 2.17, "r²SCAN+rVV10": 2.39, "optB88-vdW": 2.19, "RPBE": 2.16, "range": "0.23 eV, 10% of their mean size (0.22 eV without RPBE)"}, "clean": {"rev-vdW-DF2": 2.03, "r²SCAN+rVV10": 2.35, "optB88-vdW": 1.91, "RPBE": 1.76}}, "reaction_energy_eV": {"covered": {"rev-vdW-DF2": -0.19, "r²SCAN+rVV10": -0.38, "optB88-vdW": -0.2, "RPBE": 0.16, "range": "0.54 eV, 232% of their mean size (0.19 eV without RPBE)", "signs": "differ, but only by RPBE's"}, "clean": {"rev-vdW-DF2": -0.21, "r²SCAN+rVV10": -0.43, "optB88-vdW": -0.08, "RPBE": 0.23}}, "rise_of_the_top_from_the_clean_face_eV": {"rev-vdW-DF2": 0.27, "r²SCAN+rVV10": 0.29, "optB88-vdW": 0.24, "RPBE": 0.36, "range": "0.12 eV, 41% of their mean size (0.05 eV without RPBE)", "signs": "agree"}, "rates": {"about": "By transition-state theory, at kT/h over the highest in free energy of the top and the two sides, with no tunnelling, diffusion or count of equivalent paths. Where two fragments meet, a constant is per site, and is to be multiplied by both coverages. The adsorbate's atoms vibrate harmonically on a rigid slab, with imaginary modes and those under 50 cm⁻¹ raised to that, which understates the entropy of what is loosely bound. They leave out the layer's own vibrations and the entropy of its arrangements.", "°C": [200, 300, 400], "forward": {"rev-vdW-DF2_zero_point_change_to_the_top_eV": -0.1, "rev-vdW-DF2_prefactor_over_the_top_at_300_°C_per_s": "5.7e+11", "log10_rate_constant_per_s": {"rev-vdW-DF2": [-8.4, -4.8, -2.3], "r²SCAN+rVV10": [-8.7, -5.1, -2.5], "optB88-vdW": [-8.5, -4.9, -2.4], "RPBE": [-12.0, -7.8, -4.9], "range": [3.6, 3.0, 2.6], "range_without_RPBE": [0.3, 0.3, 0.2]}}, "backward": {"rev-vdW-DF2_zero_point_change_to_the_top_eV": -0.01, "rev-vdW-DF2_prefactor_over_the_top_at_300_°C_per_s": "7.9e+12", "log10_rate_constant_per_s": {"rev-vdW-DF2": [-10.2, -6.1, -3.3], "r²SCAN+rVV10": [-12.4, -8.0, -4.9], "optB88-vdW": [-10.3, -6.2, -3.4], "RPBE": [-10.0, -6.0, -3.1], "range": [2.4, 2.0, 1.8], "range_without_RPBE": [2.2, 1.9, 1.6]}}, "from_the_gas": {"about": "Of an ideal gas that is trapped at every collision, and then either leaves or takes this step, on 15 sites a nm². It assumes a free way to where the path begins, which may be a ready hole in the layer, so the real chance may be orders of magnitude lower.", "collisions_per_site_and_s_at_10_Pa": [14000.0, 13000.0, 12000.0], "log10_chance_per_collision_if_the_way_in_is_free": {"rev-vdW-DF2": [-18.3, -15.6, -13.7], "r²SCAN+rVV10": [-17.7, -15.1, -13.3], "optB88-vdW": [-17.6, -15.0, -13.2], "RPBE": [-27.7, -23.4, -20.3], "range": [10.1, 8.4, 7.1], "range_without_RPBE": [0.7, 0.6, 0.5]}}}, "in_rev-vdW-DF2": {"apart": {"CH3OH*": "no bond to the slab", "CH3*": "C to 1 Rh", "OH*": "O to 2 Rh"}, "along_the_path": {"before": {"eV_against_the_top_on_the_structures_mesh": -1.94, "parting_C1–O5_Å": 1.44, "bonded": "O to 1 Rh"}, "top": {"eV_against_the_top_on_the_structures_mesh": 0.0, "parting_C1–O5_Å": 1.95, "bonded": "O to 2 Rh"}, "after": {"eV_against_the_top_on_the_structures_mesh": -2.0, "parting_C1–O5_Å": 3.6, "bonded": "C to 2 Rh; H to 1 Rh; O to 2 Rh"}}, "at_the_top": {"bonds_to_the_slab_Å": {"O5–Rh(s)": [2.18, 2.35]}, "own_bonds_Å": {"C1–H2": 1.1, "C1–H3": 1.09, "C1–H4": 1.09, "O5–H6": 0.99}, "bader_charge_e": -0.21, "bader_charges_e": {"C1": 0.02, "H2": 0.07, "H3": 0.05, "H4": 0.04, "O5": -0.9, "H6": 0.51}, "work_function_eV": {"the_layer_alone": 4.02, "with_it": 3.85}, "wavenumbers_cm-1": "590i 90 139 147 182 193 301 628 668 795 883 1071 1359 1363 2912 3080 3152 3308", "to_the_nearest_spectators_Å": ["H3–H(l) 2.14", "O5–H(l) 2.74", "O5–H(l) 3.88"], "structure_Å": "C1 0.00 0.00 2.53; H2 -0.33 -0.91 2.01; H3 0.81 -0.14 3.24; H4 -0.83 0.62 2.87; O5 0.99 1.48 1.73; H6 0.24 2.12 1.78; Rh(s) 0.49 0.23 0.01; Rh(s) 1.86 2.53 -0.18; H(l) 1.95 -1.80 2.51; H(l) 2.57 3.62 2.39; H(l) 4.76 0.90 2.44"}}, "notes": ["CH3OH* is bound differently on the clean face (O to 1 Rh), so the two faces' values are of unlike states.", "Some of the clean face's values are from a cell of another width."], "run_times": ["a search for a fragment's layers with the learned potential PET-MAD (160 atoms): 1,438 s on 16 vCPUs (AMD EPYC).", "anneals by molecular dynamics, and relaxations with a learned potential, and not DFT (130 atoms): 100 s on one shared H100.", "relaxations with a learned potential, and not DFT (130 atoms): 1 s on one shared H100.", "rev-vdW-DF2 relaxation of a slab in our DFT code, 4 runs (130 atoms): 118 to 147 s each on 16 vCPUs (AMD EPYC).", "rev-vdW-DF2 single point on a slab in our DFT code, with a search for lower electronic states, 3 runs (130 to 136 atoms): 117 to 898 s each on 16 vCPUs (AMD EPYC).", "a search for a fragment's poses with the learned potential PET-MAD (106 atoms): 303 s on 16 vCPUs (AMD EPYC).", "a search for a step's saddles with the learned potential PET-MAD, 2 runs (106 to 136 atoms): 2,370 to 7,335 s each on 16 vCPUs (AMD EPYC, Intel Xeon).", "a search for a fragment's poses among spectators with the learned potential PET-MAD (136 atoms): 1,036 s on 16 vCPUs (Intel Xeon).", "rev-vdW-DF2 search for a saddle and its ends in our DFT code, with the learned potential PET-MAD choosing the steps (136 atoms): 11,730 s on 16 vCPUs (AMD EPYC).", "r²SCAN+rVV10 single point on a slab in our DFT code, with a search for lower electronic states, 2 runs (130 to 136 atoms): 287 to 384 s each on 16 vCPUs (AMD EPYC).", "optB88-vdW single point on a slab in our DFT code, with a search for lower electronic states, 2 runs (130 to 136 atoms): 89 to 126 s each on 16 vCPUs (AMD EPYC).", "RPBE single point on a slab in our DFT code, with a search for lower electronic states, 2 runs (130 to 136 atoms): 79 to 130 s each on 16 vCPUs (AMD EPYC, Intel Xeon).", "rev-vdW-DF2 force constants of an adsorbate by finite differences in our DFT code (136 atoms): 2,310 s on 16 vCPUs (Intel Xeon)."]}